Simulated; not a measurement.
{"formula": "Nb2Ni9Ag", "space_group": "P4/mmm", "property": "relaxed structure and formation energy", "method": {"name": "r²SCAN", "program": "dft", "known_error": "On magnetic metals in our tests, it missed measured formation enthalpies by 0.08 eV per atom and volumes by 2% on average. Its competing phases and elements may have used any of our builds. Put on one zero, their energies agreed within 0.13 meV per atom in nine of ten, but about one magnetic run in fifty ended in another state."}, "notes": ["A learned potential took the relaxation's first steps, and DFT finished it. No distortion of lower symmetry was looked for, except any that an order of spins or orbitals brings, so the crystal may be unstable against one.", "The hull is built from a list of measured and predicted phases of these elements, in the same method. Most of those were relaxed by a learned potential and then loosely by DFT, which in a few left the potential's cell as it was.", "In our tests the cohesive energies of 22 transition metals missed by 0.4 eV per atom on average, and a compound carries its elements' errors in proportion.", "The states at the Fermi level are averaged over about 0.1 eV.", "A label such as Ni1 counts that element's sites, in the structure's order.", "The formation energy is relative to bcc Nb, ferromagnetic fcc Ni and fcc Ag.", "Our list of phases has no other structure of this formula, so none was compared."], "caution": "Some of these results are doubtful; see the notes after them.", "structure": {"cell": {"a": 3.641, "c": 10.911}, "sites": [["Nb", "2g", 0, 0, 0.3279], ["Ni", "1c", 0.5, 0.5, 0], ["Ni", "2e", 0, 0.5, 0.5], ["Ni", "2h", 0.5, 0.5, 0.3375], ["Ni", "4i", 0, 0.5, 0.1725], ["Ag", "1a", 0, 0, 0]], "relaxed_in": "r²SCAN", "before_relaxation": {"source": "a guess, made by putting other elements into a known structure and scaling its cell", "space_group": "P4/mmm", "cell": {"a": 3.675, "c": 10.905}, "sites": [["Nb", "2g", 0, 0, 0.3227], ["Ni", "1c", 0.5, 0.5, 0], ["Ni", "2e", 0, 0.5, 0.5], ["Ni", "2h", 0.5, 0.5, 0.3327], ["Ni", "4i", 0, 0.5, 0.1618], ["Ag", "1a", 0, 0, 0]]}}, "values": {"formation_energy_eV_per_atom": -0.109, "energy_above_hull_meV_per_atom": 78, "cohesive_energy_eV_per_atom": 4.91, "band_gap_eV": 0.0, "states_at_fermi_level_per_eV_per_atom": 0.26, "unenhanced_sommerfeld_coefficient_mJ_per_K2_per_mol_of_atoms": 0.62, "density_g_per_cm3": 9.43, "volume_Å3_per_atom": 12.05, "magnetic_order": "antiferromagnetic", "kind_of_order_is_decided_in_this_method": true, "net_moment_μB_per_formula_unit": 0.0, "dimensions_of_bonding": 3, "is_polar": false, "nearest_neighbours_Å": {"Nb–Ni": 2.49, "Ni–Ni": 2.54, "Ni–Ag": 2.57}, "neighbours": {"Nb": "12 Ni (4 at 2.49, 4 at 2.58 and 4 at 2.62 Å) [cuboctahedron]", "Ni1": "4 Ag at 2.57 Å and 8 Ni at 2.62 Å [cuboctahedron]", "Ni2": "8 Ni (4 at 2.54 and 4 at 2.57 Å) and 4 Nb at 2.62 Å [cuboctahedron]", "Ni3": "8 Ni (4 at 2.54 and 4 at 2.56 Å) and 4 Nb at 2.58 Å [cuboctahedron]", "Ni4": "2 Nb at 2.49 Å, 8 Ni (2 at 2.56, 4 at 2.57 and 2 at 2.62 Å) and 2 Ag at 2.62 Å [cuboctahedron]", "Ag": "12 Ni (4 at 2.57 and 8 at 2.62 Å) [cuboctahedron]"}, "shortest_distances_of_other_pairs_Å": {"Nb–Ag": 3.58, "Nb–Nb": 3.64, "Ag–Ag": 3.64}, "lowest_mixture_of_other_formulas": [{"formula": "NbNi3", "space_group": "Pmmn", "share_of_atoms": 0.667, "formation_energy_eV_per_atom": -0.281, "structure_is_from": "the Materials Project"}, {"formula": "Ni", "share_of_atoms": 0.25}, {"formula": "Ag", "share_of_atoms": 0.083}], "energy_above_that_mixture_meV_per_atom": 78}, "notes_on_the_results": {"notes": ["Only some starts reach its moments, and DFT often gives such a metal moments that the real one lacks, so this one's may not be real."]}, "run_times": {"relaxation_and_ground_state": ["The learned potential PET-OMat, first guess at the structure, which DFT may not use (12 atoms): 11 s on 4 vCPUs (Intel Xeon).", "r²SCAN single point, 7 runs (12 atoms): from 9 s (256 k-points, light settings) to 26 s (800 k-points) on 4 vCPUs (AMD EPYC), summing to 2.1 min.", "r²SCAN single point, 6 runs (24 atoms, spin-polarised): from 14 s to 82 s (both of those: 128 k-points, light settings) on 16 vCPUs (AMD EPYC), summing to 3.9 min.", "r²SCAN relaxation (12 atoms, 256 k-points, 6 steps): 22 s on 16 vCPUs (Intel Xeon).", "r²SCAN single point with band energies (24 atoms, 400 k-points, bands at 87 k-points, spin-polarised): 1.7 min on 16 vCPUs (AMD EPYC).", "Together these used 1.7 vCPU-hours."]}}